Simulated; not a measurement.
{"formula": "Ti4Ni2O", "space_group": "Fd-3m", "property": "relaxed structure and ground state", "method": {"name": "optB88-vdW", "program": "VASP 6.6.1", "in_general": "The crystal is relaxed with density functional theory in VASP, a plane-wave PAW code, using optB88-vdW, a nonlocal van der Waals functional, with spin. DFT starts from a learned potential's guess (PET-MAD or PET-OMat) where that lies near the starting structure, and from the starting structure too where the guess goes far. A few collinear magnetic orders are tried wherever a moment survives, and the relaxation keeps the starting symmetry unless such an order lowers it. All this is at 0 K, for perfectly ordered crystals, without zero-point energy, spin–orbit coupling or a Hubbard U. VASP gives the energies, forces and stresses, and our own optimiser moves the atoms and the cell, with the stress corrected for the finite cutoff."}, "values": {"volume_Å3_per_atom": 12.85, "density_g_per_cm3": 6.0, "formation_energy_eV_per_atom": -1.16, "band_gap_eV": 0.0, "magnetic_order": "ferromagnetic", "net_spin_moment_μB_per_formula_unit": 0.71, "largest_atomic_spin_moment_μB": 0.11}, "structure": {"origin_choice": 2, "cell": {"a": 11.292}, "sites": [["Ti", "16c", 0, 0, 0], ["Ti", "48f", 0.4426, 0.125, 0.125], ["Ni", "32e", 0.2124, 0.2124, 0.2124], ["O", "16d", 0.5, 0.5, 0.5]], "relaxed_in": "optB88-vdW", "starting_structure": "a measured one from the Crystallography Open Database", "before_relaxation": {"space_group": "Fd-3m", "origin_choice": 2, "cell": {"a": 11.328}, "sites": [["Ti", "16c", 0, 0, 0], ["Ti", "48f", 0.437, 0.125, 0.125], ["Ni", "32e", 0.209, 0.209, 0.209], ["O", "16d", 0.5, 0.5, 0.5]]}}, "measured": ["Measured at an unlisted temperature: a = 11.328 Å (Transactions of the Metallurgical Society of AIME 227, 674, 1963; COD 1527849). The relaxed volume is 0.9% smaller. In the measured cell, the relaxed fractional coordinates put every atom within 0.07 Å of its measured place."], "notes_on_the_results": {"notes": ["Relaxed Ti₄Ni₂O: space group Fd-3m, 28 atoms in the primitive cell, 12.85 Å³ per atom, 6.00 g/cm³", "Neighbours: Ti1 has 6 Ni at 2.47 Å and 6 Ti at 2.95 Å [icosahedron]. Ti2 has 2 O at 2.10 Å (144° apart), 4 Ni (2 at 2.61 and 2 at 2.95 Å) and 10 Ti (4 at 2.91, 2 at 2.95 and 4 at 3.02 Å). Ni has 9 Ti (3 at 2.47, 3 at 2.61 and 3 at 2.95 Å) and 3 Ni at 2.79 Å. O has 6 Ti at 2.10 Å [OTi₆ octahedron].", "Formation energy: −1.160 eV per atom, from hcp Ti (space group P6_3/mmc), ferromagnetic fcc Ni (space group Fm-3m) and O₂ molecules.", "Magnetism: undecided, since the lowest states are too close to rank with confidence. One has no moments, and the results here are for another, which is ferromagnetic, with a net moment of 0.71 μB per formula unit (μ₀M = 0.092 T). The pairs that O bridges at over 140° are Ti–O–Ti at 4.20 Å (180°). The moments within atomic spheres, whose radii are about 0.4 of each atom's shortest bond and so grow with it, are Ti1 0.03, Ti2 0.11, Ni 0.08 μB. DFT often gives a metal weak moments that the real one lacks, so these may not be real.", "This is the lowest state found from eight collinear starts. On the structure relaxed from parallel spins, rougher runs with fewer k-points give the states these energies in meV per magnetic atom: parallel, 0; no moments, +0.5. With the full k-points, and relaxed only where that promised a gain, the best other state lies 0.3 meV per magnetic atom higher. The atoms that count as magnetic here are 3/4 of the Ti and all of the Ni.", "Band gap (optB88-vdW): none, so it is a metal. The density of states at the Fermi level, averaged over about 0.1 eV, is 1.25 per eV per atom. Its spin polarisation is 35%, in favour of the majority spin."]}, "run_times": {"this_calculation": ["VASP, optB88-vdW single point, 11 runs: from 3.2 min (28 atoms, 16 k-points, spin-polarised, light settings) to 94 min (56 atoms, 32 k-points, spin-polarised, light settings) on 32 vCPUs, summing to 2.9 h.", "The learned potential PET-OMat, finite-difference Hessian to precondition DFT's relaxation (28 atoms): 11 s on 4 vCPUs (AMD EPYC).", "VASP, optB88-vdW relaxation (28 atoms, 4×4×4 k-mesh, spin-polarised, 4 steps): 20 min on 32 vCPUs (AMD EPYC).", "VASP, optB88-vdW single point with band energies (28 atoms, 5×5×5 k-mesh, bands at 32 k-points, spin-polarised): 46 min on 32 vCPUs (Intel Xeon).", "Together these used 128 vCPU-hours."]}}